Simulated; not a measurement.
{"formula": "NbCu", "space_group": "Cmcm", "property": "optical response and colour of a metal", "method": {"name": "r²SCAN", "program": "dft", "known_error": "In our tests on 21 metals, its reflectance near 633 nm missed the measured one by 4 percentage points in the median, but by 19 to 28 in copper, TiN and AuAl₂, and in an earlier test by 38 in VN."}, "notes": ["The spectrum is that of independent particles, without local fields or spin–orbit coupling. The free electrons' damping isn't calculated, but taken as 0.1 eV. The transitions between bands are smeared by 0.1 eV, and their lifetimes, which would smooth peaks and dips, are left out.", "A reflectance is a flat surface's at normal incidence, and the colour is that of its mirror reflection in daylight. They and ε are means over polarisations. The film is free-standing and has that mean ε, and the sunlight is AM1.5G. The sphere is far smaller than the wavelength, and a value for a range is a mean over photon energy.", "r²SCAN puts the filled d bands of Cu too high, so any transitions from them begin too low, in a true metal by some tenths of an eV.", "The lowest plasmon is taken as the first energy at which ε₁ rises through zero with an ε₂ under 2, or under 5 if that zero is sharp. The strongest peak of energy loss can lie far higher. Over 8 eV ε₁ often grazes zero, so the plasmon can be many eV wide, and another zero could have counted. Its energy hasn't been tested against measurement."], "structure": {"cell": {"a": 2.604, "b": 10.612, "c": 4.29}, "sites": [["Nb", "4c", 0, 0.1691, 0.25], ["Cu", "4c", 0, 0.4376, 0.25]], "relaxed_in": "r²SCAN", "starting_structure": "a calculated one from the Alexandria database"}, "values": {"unscreened_plasma_energy_of_free_electrons_eV": 5.53, "least_unscreened_plasma_energy_over_polarisations_eV": 3.55, "polarisation_of_plasmon_and_onset": "along a", "lowest_plasmon_eV": 16.57, "interband_onset_eV": null, "reflectance_percent": {"450 nm": 55, "550 nm": 58, "633 nm": 62, "650 nm": 63}, "permittivity_at_633_nm": {"ε1": -9.4, "ε2": 24}, "interband_ε2": {"0.5 eV": 90, "0.75 eV": 68, "1 eV": 43, "1.25 eV": 39, "1.5 eV": 34, "2 eV": 22, "3 eV": 19, "5 eV": 9.1}, "plasmonic_quality_−ε1/ε2_at_633_nm": 0.4, "colour_CIELAB": {"L*": 81, "a*": 3, "b*": 2, "C*": 3}, "sunlight_absorbed_by_an_opaque_piece_percent": 35, "daylight_through_a_10_nm_film_percent": 21, "width_of_hyperbolic_range_eV": 0.0, "absorption_of_a_small_sphere_in_water_um2_per_um3": {"400 to 700 nm": 12, "700 to 1350 nm": 4.0}, "mean_interband_ε2_from_800_to_2500_nm": 52}, "ground_state": {"method": "r²SCAN", "program": "dft", "energy_above_hull_meV_per_atom": 77, "magnetic_order": "none"}, "notes_on_the_results": {"notes": ["The free electrons' plasma energy is 5.53 eV (7.1 along a, 3.6 along b and 5.4 along c). The plasmon is given for light polarised along a, where the crystal conducts best. With the transitions between bands, the lowest plasmon lies at 16.57 eV, where that polarisation's ε₁ rises through zero and ε₂, with the free electrons' part, is 0.84.", "For light polarised along a, the ε₂ of the transitions between bands is already over 1 at 0.3 eV, the lowest energy that is looked at, so no onset is given. A clear window, in which it stays under 1 just above the plasmon, is looked for only where the plasmon lies under 5 eV.", "At 633 nm, by axis, ε is −26 + 31i along a, 0.76 + 19i along b and −3.2 + 21i along c. Depending on the polarisation, it reflects 77% along a, 53% along b and 57% along c, a contrast of 24 points.", "The absorption of a small sphere of it in water has no strong, clear peak between 0.5 and 5 eV, but rises to 61 μm² per μm³ by 5 eV. The sphere's plasmon needs ε₁ near −3.5 and a small ε₂.", "From 1.91 eV to 3.31 eV, ε₁ is negative for one polarisation and positive for another, and that is the widest of several such stretches. But to count as hyperbolic it has to be larger in size than ε₂ in both, and no such range is 0.05 eV wide. Within that stretch it comes nearest at 2.60 eV, where ε is −13 + 20i along a, 2.3 + 18i along b and 4.3 + 18i along c."]}, "run_times": {"this_property": ["r²SCAN single point with independent-particle optics (4 atoms, 960 k-points, 62 bands, k·p interpolation between the k-points): 71 s on 4 vCPUs (AMD EPYC)."]}}